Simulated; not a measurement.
{"formula": "Ag6Zn6In", "space_group": "P6/mmm", "property": "Bader charges", "method": {"name": "r²SCAN, with Bader's analysis of the density", "program": "our DFT code", "known_error": "In our tests on over 100 crystals, our DFT code's and VASP's mean charges of an element differed by 0.01 e in the median, and by about 0.3 e at most, in perchlorates, where our DFT code's match a calculation with all the electrons."}, "notes": ["Sites are numbered by element in the order of the structure's list, and are given only where an element's atoms differ by 0.05 e or more.", "A Bader charge is not an oxidation state: in a salt it's usually smaller, and in an alloy it also counts how the atoms share the space.", "Our own script averages the atoms' charges, and gives any maximum of the density on a bond between two like atoms of a non-metal or metalloid to those atoms.", "Electrons between the atoms, as in an electride, count as an atom's unless the density has a maximum there."], "values": {"mean_charges_e": {"Ag": -0.22, "Zn": 0.14, "In": 0.45}, "charges_of_unlike_sites_e": {"Ag1": -0.33, "Ag2": -0.09, "Ag3": -0.22}, "mean_basin_volumes_Å3": {"Ag": 18.6, "Zn": 13.6, "In": 20.6}}, "structure": {"cell": {"a": 5.131, "c": 9.386}, "sites": [["Ag", "2c", "1/3", "2/3", 0], ["Ag", "2d", "1/3", "2/3", 0.5], ["Ag", "2e", 0, 0, 0.3555], ["Zn", "6i", 0.5, 0, 0.2495], ["In", "1a", 0, 0, 0]], "relaxed_in": "r²SCAN", "starting_structure": "a calculated one from the Alexandria database"}, "ground_state": {"method": "r²SCAN", "program": "our DFT code", "energy_above_hull_meV_per_atom": 31, "magnetic_order": "none"}, "run_times": {"this_property": ["Our DFT code, r²SCAN single point with Bader charges (13 atoms, 600 k-points): 62 s on 4 vCPUs (Intel Xeon)."]}}